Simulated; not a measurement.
{"formula": "LiAgSe", "space_group": "Pmn2_1", "property": "spin–orbit splittings at the band edges", "method": {"name": "r²SCAN with spin–orbit coupling", "program": "dft", "known_error": "In our tests on 11 semiconductors with no atom heavier than tellurium, r²SCAN's split-off energies were typically 5% under the measured ones (in Carrier and Wei, arXiv:cond-mat/0403409), while its gaps are usually too narrow, and its spin splittings have had only one test against measurement (Sakano et al., arXiv:1205.3005)."}, "notes": ["The bands, and so the gap, were made self-consistent with spin–orbit coupling, with no atom moved.", "The remaining notes are on the crystal's structure and ground state.", "r²SCAN puts Cu's and Ag's filled d levels too high, so such a compound's gap is typically 0.6 to 1.1 eV too narrow, and can close."], "values": {"r²SCAN_gap_without_the_coupling_eV": 1.04, "r²SCAN_gap_with_the_coupling_eV": 1.03, "valence_top_at": "Γ", "conduction_bottom_at": "Γ", "valence_spin_splitting_meV": 0, "valence_spin_splitting_coefficient_α_eV_Å": 0.16, "conduction_spin_splitting_meV": 0, "conduction_spin_splitting_coefficient_α_eV_Å": 0.05}, "structure": {"cell": {"a": 4.246, "b": 6.325, "c": 4.491}, "sites": [["Li", "2a", 0, 0.0234, 0], ["Ag", "2a", 0, 0.5473, 0.1559], ["Se", "2a", 0, 0.2141, 0.4989]], "relaxed_in": "r²SCAN", "starting_structure": "a calculated one from the Open Quantum Materials Database"}, "ground_state": {"method": "r²SCAN", "program": "dft", "energy_above_hull_meV_per_atom": 21, "magnetic_order": "none"}, "notes_on_the_results": {"notes": ["Without the coupling, neither edge is a threefold level that lies clear of the other bands, so no split-off energy is given.", "Spins at the valence edge: the band's two branches lie within 1 meV of each other. Near Γ they part by 2αk, with a linear coefficient α of 0.16 eV Å along [1 0 0] and next to nothing across it. The spins keep mostly to one axis, along [0 1 0]. Their component along it makes up 100% of their squared length, with each direction of k weighted by its splitting squared. Rashba's pattern makes up 43% of the spins' squared length, with the same weights.", "Spins at the conduction edge: the band's two branches lie within 1 meV of each other. Near Γ they part by 2αk, with a linear coefficient α of 0.05 eV Å along [0 1 0] and next to nothing across it. The spins keep mostly to one axis, along [1 0 0]. Their component along it makes up 98% of their squared length, with each direction of k weighted by its splitting squared. Rashba's pattern makes up 63% of the spins' squared length, with the same weights.", "The remaining notes are on the crystal's structure and ground state.", "The crystal's relaxation began in space group P2_1 with 6 atoms in the primitive cell, and ended within 0.03 Å of the higher symmetry of space group Pmn2_1."]}, "run_times": {"this_property": ["r²SCAN+SOC single point with band energies (6 atoms, 72 k-points, with a search for the band edges over many further k-points): 14 s on 16 vCPUs (Intel Xeon)."]}}